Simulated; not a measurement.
{"series": "Dopants on 1.56% of the Ga sites of GaP (3.9×10²⁰ cm⁻³)", "what_changes": "the dopant", "about": "These values are gathered from the members' own records, and the series may have further members that aren't given here. A pair of members is compared in the methods that have both. The methods disagree on it if two put it in opposite orders, each by more than any stated margin, and it's otherwise too close to tell if one is within that margin. Signs are counted likewise. A percentage is null where the mean size is within the margin. Agreement between methods doesn't show that they're right.", "quantities": [{"quantity": "free electrons for each dopant, with holes negative", "methods_and_checks": ["Plane-wave PAW calculations in VASP 6.6.1 (our patched build) of ordered supercells with the undoped lattice, on r²SCAN's structures (with rVV10 in a layered host), with no spin–orbit coupling. Our own script unfolds their bands onto the host's."], "members": [{"member": "Be", "r²SCAN": -1.0, "TASK": -1.0, "LAK": -1.0}, {"member": "C", "r²SCAN": 0.0, "TASK": 0.0, "LAK": 0.0}, {"member": "Mg", "r²SCAN": -1.0, "TASK": -1.0, "LAK": -1.0}, {"member": "Si", "r²SCAN": 1.0, "TASK": 1.0, "LAK": 1.0}, {"member": "Zn", "r²SCAN": -1.0, "TASK": -1.0, "LAK": -1.0}, {"member": "Ge", "note": "In r²SCAN, TASK and LAK its carriers are neither clearly free nor clearly bound. In r²SCAN, TASK and LAK a band edge isn't well defined."}, {"member": "Cd", "r²SCAN": -1.0, "TASK": -1.0, "LAK": -1.0}, {"member": "Sn", "note": "In TASK its carriers are neither clearly free nor clearly bound. In TASK a band edge isn't well defined.", "r²SCAN": 1.0, "LAK": 1.0}], "agreement": {"margin": 0.15, "all methods": {"on_each_member's_sign": {"agree": 6, "disagree": 0, "too_close_to_tell": 1}, "on_each_pair's_order": {"agree": 14, "disagree": 0, "too_close_to_tell": 7}}, "LAK against r²SCAN": {"on_each_member's_sign": {"agree": 6, "disagree": 0, "too_close_to_tell": 1}, "on_each_pair's_order": {"agree": 14, "disagree": 0, "too_close_to_tell": 7}, "mean_difference": 0.0, "mean_absolute_difference_as_percent_of_the_mean_size": 0.0, "mean_absolute_difference_in_changes_between_members_as_percent_of_their_mean_size": 0.0}, "TASK against r²SCAN": {"on_each_member's_sign": {"agree": 5, "disagree": 0, "too_close_to_tell": 1}, "on_each_pair's_order": {"agree": 9, "disagree": 0, "too_close_to_tell": 6}, "mean_difference": 0.0, "mean_absolute_difference_as_percent_of_the_mean_size": 0.0, "mean_absolute_difference_in_changes_between_members_as_percent_of_their_mean_size": 0.0}}}, {"quantity": "the change in the gap between the host's band edges, at the undoped lattice, in eV", "methods_and_checks": ["Plane-wave PAW calculations in VASP 6.6.1 (our patched build) of ordered supercells with the undoped lattice, on r²SCAN's structures (with rVV10 in a layered host), with no spin–orbit coupling. Our own script unfolds their bands onto the host's. None of these functionals has the carriers' dynamical screening, which narrows a real doped crystal's gap, and only the hybrid has part of their exchange. The gap's narrowing by carriers missed our check: for Si in β-Ga₂O₃ and Zn in GaAs, HSE06 gave only about 12% of that inferred from measurements, and the meta-GGAs about 5%. For 11 isovalent dopants in tetrahedral hosts and In₂O₃, HSE06's change of gap, with the lattice free, always had the measured sign, and a median error of 0.02 eV, or 18% (15 to 34% in the meta-GGAs). It missed our check on the differences between one host's dopants. The array's shape matters. For 147 dopants in two shapes of cell, scaled to one concentration, r²SCAN's change of gap differed by a median of 0.012 eV (28% of it), and for one in ten by over 0.04 eV, or more than its own size. The edges are the host's own, at Γ and at 0.86 of the way from Γ to X, and each is the mean of any states that the dopant splits, at one k-point of the cell. Its own states, a split-off one or another valley may lie further into the gap."], "members": [{"member": "Be", "r²SCAN": -0.003, "TASK": -0.01, "LAK": -0.007}, {"member": "C", "r²SCAN": -0.035, "TASK": -0.064, "LAK": -0.045}, {"member": "Mg", "r²SCAN": -0.015, "TASK": -0.018, "LAK": -0.017}, {"member": "Si", "r²SCAN": -0.043, "TASK": -0.063, "LAK": -0.049}, {"member": "Zn", "r²SCAN": -0.026, "TASK": -0.033, "LAK": -0.031}, {"member": "Ge", "note": "In r²SCAN, TASK and LAK its carriers are neither clearly free nor clearly bound. In r²SCAN, TASK and LAK a band edge isn't well defined."}, {"member": "Cd", "r²SCAN": -0.059, "TASK": -0.066, "LAK": -0.067}, {"member": "Sn", "note": "In TASK its carriers are neither clearly free nor clearly bound. In TASK a band edge isn't well defined.", "r²SCAN": -0.028, "LAK": -0.028}], "agreement": {"margin": 0.01, "all methods": {"on_each_member's_sign": {"agree": 6, "disagree": 0, "too_close_to_tell": 1}, "on_each_pair's_order": {"agree": 14, "disagree": 0, "too_close_to_tell": 7}}, "LAK against r²SCAN": {"on_each_member's_sign": {"agree": 6, "disagree": 0, "too_close_to_tell": 1}, "on_each_pair's_order": {"agree": 16, "disagree": 0, "too_close_to_tell": 5}, "mean_difference": -0.005, "mean_absolute_difference_as_percent_of_the_mean_size": 16.7, "mean_absolute_difference_in_changes_between_members_as_percent_of_their_mean_size": 18.9}, "TASK against r²SCAN": {"on_each_member's_sign": {"agree": 5, "disagree": 0, "too_close_to_tell": 1}, "on_each_pair's_order": {"agree": 10, "disagree": 0, "too_close_to_tell": 5}, "mean_difference": -0.0122, "mean_absolute_difference_as_percent_of_the_mean_size": 40.3, "mean_absolute_difference_in_changes_between_members_as_percent_of_their_mean_size": 45.3}}}, {"quantity": "the change in the gap once the lattice is free, in eV", "methods_and_checks": ["Plane-wave PAW calculations in VASP 6.6.1 (our patched build) of ordered supercells with the undoped lattice, on r²SCAN's structures (with rVV10 in a layered host), with no spin–orbit coupling. Our own script unfolds their bands onto the host's. None of these functionals has the carriers' dynamical screening, which narrows a real doped crystal's gap, and only the hybrid has part of their exchange. The gap's narrowing by carriers missed our check: for Si in β-Ga₂O₃ and Zn in GaAs, HSE06 gave only about 12% of that inferred from measurements, and the meta-GGAs about 5%. For 11 isovalent dopants in tetrahedral hosts and In₂O₃, HSE06's change of gap, with the lattice free, always had the measured sign, and a median error of 0.02 eV, or 18% (15 to 34% in the meta-GGAs). It missed our check on the differences between one host's dopants. The array's shape matters. For 147 dopants in two shapes of cell, scaled to one concentration, r²SCAN's change of gap differed by a median of 0.012 eV (28% of it), and for one in ten by over 0.04 eV, or more than its own size. The edges are the host's own, at Γ and at 0.86 of the way from Γ to X, and each is the mean of any states that the dopant splits, at one k-point of the cell. Its own states, a split-off one or another valley may lie further into the gap. To that is added the undoped host's change of gap, in r²SCAN, under the strain that would free the doped cell."], "members": [{"member": "Be", "r²SCAN": -0.011, "TASK": -0.017, "LAK": -0.014}, {"member": "C", "r²SCAN": -0.049, "TASK": -0.078, "LAK": -0.059}, {"member": "Mg", "r²SCAN": -0.011, "TASK": -0.013, "LAK": -0.012}, {"member": "Zn", "r²SCAN": -0.027, "TASK": -0.033, "LAK": -0.032}, {"member": "Ge", "note": "In r²SCAN, TASK and LAK its carriers are neither clearly free nor clearly bound. In r²SCAN, TASK and LAK a band edge isn't well defined."}, {"member": "Cd", "r²SCAN": -0.053, "TASK": -0.061, "LAK": -0.061}], "agreement": {"margin": 0.01, "all methods": {"on_each_member's_sign": {"agree": 5, "disagree": 0}, "on_each_pair's_order": {"agree": 8, "disagree": 0, "too_close_to_tell": 2}}, "TASK against r²SCAN": {"on_each_member's_sign": {"agree": 5, "disagree": 0}, "on_each_pair's_order": {"agree": 8, "disagree": 0, "too_close_to_tell": 2}, "mean_difference": -0.0102, "mean_absolute_difference_as_percent_of_the_mean_size": 33.8, "mean_absolute_difference_in_changes_between_members_as_percent_of_their_mean_size": 45.9}, "LAK against r²SCAN": {"on_each_member's_sign": {"agree": 5, "disagree": 0}, "on_each_pair's_order": {"agree": 8, "disagree": 0, "too_close_to_tell": 2}, "mean_difference": -0.0054, "mean_absolute_difference_as_percent_of_the_mean_size": 17.9, "mean_absolute_difference_in_changes_between_members_as_percent_of_their_mean_size": 18.9}}}, {"quantity": "the Fermi level's depth into the valence band, in eV", "methods_and_checks": ["Plane-wave PAW calculations in VASP 6.6.1 (our patched build) of ordered supercells with the undoped lattice, on r²SCAN's structures (with rVV10 in a layered host), with no spin–orbit coupling. Our own script unfolds their bands onto the host's. The rise of the absorption edge, or of the Fermi level over the valence edge, missed our check: for 10 donors in oxides and GaN, HSE06's was always above the measured one, by a median of 0.24 eV, or 82%, and the meta-GGAs' by 0.23 to 0.29 eV. It had the right order in 39 of the 41 pairs of one lab's samples that differ by over 0.05 eV. Between two shapes of cell, for 120 donors and acceptors in r²SCAN, the dopant's effect on the Fermi level differed by a median of 0.006 eV (2% of its depth), and for one in ten by over 0.04 eV (9%). Its effect on the mass differed by under 4% of the mass for nine in ten."], "members": [{"member": "Be", "r²SCAN": 0.136, "TASK": 0.144, "LAK": 0.13}, {"member": "Mg", "r²SCAN": 0.13, "TASK": 0.138, "LAK": 0.124}, {"member": "Zn", "r²SCAN": 0.134, "TASK": 0.142, "LAK": 0.128}, {"member": "Cd", "r²SCAN": 0.129, "TASK": 0.135, "LAK": 0.121}], "agreement": {"margin": 0.03, "all methods": {"on_each_member's_sign": {"agree": 4, "disagree": 0}, "on_each_pair's_order": {"agree": 0, "disagree": 0, "too_close_to_tell": 6}}, "TASK against r²SCAN": {"on_each_member's_sign": {"agree": 4, "disagree": 0}, "on_each_pair's_order": {"agree": 0, "disagree": 0, "too_close_to_tell": 6}, "mean_difference": 0.0075, "mean_absolute_difference_as_percent_of_the_mean_size": 5.7, "mean_absolute_difference_in_changes_between_members_as_percent_of_their_mean_size": null}, "LAK against r²SCAN": {"on_each_member's_sign": {"agree": 4, "disagree": 0}, "on_each_pair's_order": {"agree": 0, "disagree": 0, "too_close_to_tell": 6}, "mean_difference": -0.0065, "mean_absolute_difference_as_percent_of_the_mean_size": 4.9, "mean_absolute_difference_in_changes_between_members_as_percent_of_their_mean_size": null}}}, {"quantity": "the holes' optical mass, in free electron masses", "methods_and_checks": ["Plane-wave PAW calculations in VASP 6.6.1 (our patched build) of ordered supercells with the undoped lattice, on r²SCAN's structures (with rVV10 in a layered host), with no spin–orbit coupling. Our own script unfolds their bands onto the host's. The masses missed our check against measured plasma energies: for 10 pairs of host and dopant, HSE06's median error was 32%, and the meta-GGAs' 19 to 34%. In HSE06, Mo in In₂O₃ got no mass, and counts as a miss. P in Ge was within 1%, Sn in In₂O₃ about 10% too light, C in GaAs 45% too heavy, and Nb in SrTiO₃ 65% too light. Two labs' masses for Al in ZnO themselves differ by a factor of 1.8. Between two shapes of cell, for 120 donors and acceptors in r²SCAN, the dopant's effect on the Fermi level differed by a median of 0.006 eV (2% of its depth), and for one in ten by over 0.04 eV (9%). Its effect on the mass differed by under 4% of the mass for nine in ten."], "members": [{"member": "Be", "r²SCAN": 0.437, "TASK": 0.42, "LAK": 0.47}, {"member": "Mg", "r²SCAN": 0.456, "TASK": 0.44, "LAK": 0.494}, {"member": "Zn", "r²SCAN": 0.444, "TASK": 0.428, "LAK": 0.482}, {"member": "Cd", "r²SCAN": 0.47, "TASK": 0.455, "LAK": 0.519}], "agreement": {"margin": 0.04, "all methods": {"on_each_member's_sign": {"agree": 4, "disagree": 0}, "on_each_pair's_order": {"agree": 0, "disagree": 0, "too_close_to_tell": 6}}, "TASK against r²SCAN": {"on_each_member's_sign": {"agree": 4, "disagree": 0}, "on_each_pair's_order": {"agree": 0, "disagree": 0, "too_close_to_tell": 6}, "mean_difference": -0.016, "mean_absolute_difference_as_percent_of_the_mean_size": 3.5, "mean_absolute_difference_in_changes_between_members_as_percent_of_their_mean_size": null}, "LAK against r²SCAN": {"on_each_member's_sign": {"agree": 4, "disagree": 0}, "on_each_pair's_order": {"agree": 0, "disagree": 0, "too_close_to_tell": 6}, "mean_difference": 0.0395, "mean_absolute_difference_as_percent_of_the_mean_size": 8.7, "mean_absolute_difference_in_changes_between_members_as_percent_of_their_mean_size": null}}}, {"quantity": "the holes' optical mass over that of the undoped host's rigid bands with as many, less one, in %", "methods_and_checks": ["Plane-wave PAW calculations in VASP 6.6.1 (our patched build) of ordered supercells with the undoped lattice, on r²SCAN's structures (with rVV10 in a layered host), with no spin–orbit coupling. Our own script unfolds their bands onto the host's. Between two shapes of cell, for 120 donors and acceptors in r²SCAN, the dopant's effect on the Fermi level differed by a median of 0.006 eV (2% of its depth), and for one in ten by over 0.04 eV (9%). Its effect on the mass differed by under 4% of the mass for nine in ten."], "members": [{"member": "Be", "r²SCAN": 1.0, "TASK": 1.0, "LAK": 1.0}, {"member": "Mg", "r²SCAN": 6.0, "TASK": 6.0, "LAK": 6.0}, {"member": "Zn", "r²SCAN": 3.0, "TASK": 3.0, "LAK": 4.0}, {"member": "Cd", "r²SCAN": 9.0, "TASK": 10.0, "LAK": 12.0}], "agreement": {"margin": 8.0, "all methods": {"on_each_member's_sign": {"agree": 1, "disagree": 0, "too_close_to_tell": 3}, "on_each_pair's_order": {"agree": 0, "disagree": 0, "too_close_to_tell": 6}}, "TASK against r²SCAN": {"on_each_member's_sign": {"agree": 1, "disagree": 0, "too_close_to_tell": 3}, "on_each_pair's_order": {"agree": 0, "disagree": 0, "too_close_to_tell": 6}, "mean_difference": 0.25, "mean_absolute_difference_as_percent_of_the_mean_size": null, "mean_absolute_difference_in_changes_between_members_as_percent_of_their_mean_size": null}, "LAK against r²SCAN": {"on_each_member's_sign": {"agree": 1, "disagree": 0, "too_close_to_tell": 3}, "on_each_pair's_order": {"agree": 0, "disagree": 0, "too_close_to_tell": 6}, "mean_difference": 1.0, "mean_absolute_difference_as_percent_of_the_mean_size": null, "mean_absolute_difference_in_changes_between_members_as_percent_of_their_mean_size": null}}}, {"quantity": "the lattice's mean linear strain over the dopants' density, in Å³", "methods_and_checks": ["r²SCAN in VASP 6.6.1 (our patched build): the stress of an ordered supercell, relaxed at the undoped lattice, over the host's stiffness. Against measured lattices, for 17 dopants in Si, Ge, diamond, GaAs, GaSb and two oxides, the median error in the strain over the dopants' density was 0.25 Å³, or 9%, with every sign right, which passed our check. In those oxides, Nb's in SrTiO₃ was 1% too large, and Sn's in In₂O₃ 37% too small. It has no layered host."], "members": [{"member": "Be", "r²SCAN": -3.78}, {"member": "C", "r²SCAN": -7.04}, {"member": "Mg", "r²SCAN": 2.29}, {"member": "Zn", "r²SCAN": -0.48}, {"member": "Ge", "note": "In r²SCAN, TASK and LAK its carriers are neither clearly free nor clearly bound. In r²SCAN, TASK and LAK a band edge isn't well defined.", "r²SCAN": 0.75}, {"member": "Cd", "r²SCAN": 2.84}]}, {"quantity": "the scattering potential for holes, in eV Å³", "methods_and_checks": ["Plane-wave PAW calculations in VASP 6.6.1 (our patched build) of ordered supercells with the undoped lattice, on r²SCAN's structures (with rVV10 in a layered host), with no spin–orbit coupling. Our own script unfolds their bands onto the host's. The array folds host states near the valence edge onto each other, and the dopant's self-consistent potential mixes them. The scattering potential is the root-mean-square matrix element between those that first become nearly level, about 0.20 eV from the edge and 0.50 Å⁻¹ apart, times the cell's volume. Where a second band is nearly level at the same wavevector, the mean includes the element with it too, which may be zero by symmetry. In the Born approximation the rate of scattering between them goes as its square. It isn't a mobility, and says nothing of scattering between other states. It's left out where the dopant mixes them strongly with further levels. It hasn't been checked against measurements."], "members": [{"member": "Be", "r²SCAN": 20.0, "TASK": 21.0, "LAK": 22.0}, {"member": "Mg", "r²SCAN": 33.0, "TASK": 31.0, "LAK": 32.0}, {"member": "Zn", "r²SCAN": 39.0, "TASK": 39.0, "LAK": 40.0}], "agreement": {"margin": 10.0, "all methods": {"on_each_member's_sign": {"agree": 3, "disagree": 0}, "on_each_pair's_order": {"agree": 1, "disagree": 0, "too_close_to_tell": 2}}, "TASK against r²SCAN": {"on_each_member's_sign": {"agree": 3, "disagree": 0}, "on_each_pair's_order": {"agree": 1, "disagree": 0, "too_close_to_tell": 2}, "mean_difference": -0.333, "mean_absolute_difference_as_percent_of_the_mean_size": 3.3, "mean_absolute_difference_in_changes_between_members_as_percent_of_their_mean_size": 15.8}, "LAK against r²SCAN": {"on_each_member's_sign": {"agree": 3, "disagree": 0}, "on_each_pair's_order": {"agree": 1, "disagree": 0, "too_close_to_tell": 2}, "mean_difference": 0.667, "mean_absolute_difference_as_percent_of_the_mean_size": 4.3, "mean_absolute_difference_in_changes_between_members_as_percent_of_their_mean_size": 15.8}}}, {"quantity": "the Fermi level's depth into the conduction band, in eV", "methods_and_checks": ["Plane-wave PAW calculations in VASP 6.6.1 (our patched build) of ordered supercells with the undoped lattice, on r²SCAN's structures (with rVV10 in a layered host), with no spin–orbit coupling. Our own script unfolds their bands onto the host's. The rise of the absorption edge, or of the Fermi level over the valence edge, missed our check: for 10 donors in oxides and GaN, HSE06's was always above the measured one, by a median of 0.24 eV, or 82%, and the meta-GGAs' by 0.23 to 0.29 eV. It had the right order in 39 of the 41 pairs of one lab's samples that differ by over 0.05 eV. Between two shapes of cell, for 120 donors and acceptors in r²SCAN, the dopant's effect on the Fermi level differed by a median of 0.006 eV (2% of its depth), and for one in ten by over 0.04 eV (9%). Its effect on the mass differed by under 4% of the mass for nine in ten."], "members": [{"member": "Si", "r²SCAN": 0.131, "TASK": 0.136, "LAK": 0.126}, {"member": "Sn", "note": "In TASK its carriers are neither clearly free nor clearly bound. In TASK a band edge isn't well defined.", "r²SCAN": 0.135, "LAK": 0.13}], "agreement": {"margin": 0.03, "all methods": {"on_each_member's_sign": {"agree": 2, "disagree": 0}, "on_each_pair's_order": {"agree": 0, "disagree": 0, "too_close_to_tell": 1}}, "LAK against r²SCAN": {"on_each_member's_sign": {"agree": 2, "disagree": 0}, "on_each_pair's_order": {"agree": 0, "disagree": 0, "too_close_to_tell": 1}, "mean_difference": -0.005, "mean_absolute_difference_as_percent_of_the_mean_size": 3.8, "mean_absolute_difference_in_changes_between_members_as_percent_of_their_mean_size": null}}}, {"quantity": "the electrons' optical mass, in free electron masses", "methods_and_checks": ["Plane-wave PAW calculations in VASP 6.6.1 (our patched build) of ordered supercells with the undoped lattice, on r²SCAN's structures (with rVV10 in a layered host), with no spin–orbit coupling. Our own script unfolds their bands onto the host's. The masses missed our check against measured plasma energies: for 10 pairs of host and dopant, HSE06's median error was 32%, and the meta-GGAs' 19 to 34%. In HSE06, Mo in In₂O₃ got no mass, and counts as a miss. P in Ge was within 1%, Sn in In₂O₃ about 10% too light, C in GaAs 45% too heavy, and Nb in SrTiO₃ 65% too light. Two labs' masses for Al in ZnO themselves differ by a factor of 1.8. Between two shapes of cell, for 120 donors and acceptors in r²SCAN, the dopant's effect on the Fermi level differed by a median of 0.006 eV (2% of its depth), and for one in ten by over 0.04 eV (9%). Its effect on the mass differed by under 4% of the mass for nine in ten."], "members": [{"member": "Si", "r²SCAN": 0.412, "TASK": 0.378, "LAK": 0.422}, {"member": "Sn", "note": "In TASK its carriers are neither clearly free nor clearly bound. In TASK a band edge isn't well defined.", "r²SCAN": 0.407, "LAK": 0.416}], "agreement": {"margin": 0.03, "all methods": {"on_each_member's_sign": {"agree": 2, "disagree": 0}, "on_each_pair's_order": {"agree": 0, "disagree": 0, "too_close_to_tell": 1}}, "LAK against r²SCAN": {"on_each_member's_sign": {"agree": 2, "disagree": 0}, "on_each_pair's_order": {"agree": 0, "disagree": 0, "too_close_to_tell": 1}, "mean_difference": 0.0095, "mean_absolute_difference_as_percent_of_the_mean_size": 2.3, "mean_absolute_difference_in_changes_between_members_as_percent_of_their_mean_size": null}}}, {"quantity": "the electrons' optical mass over that of the undoped host's rigid bands with as many, less one, in %", "methods_and_checks": ["Plane-wave PAW calculations in VASP 6.6.1 (our patched build) of ordered supercells with the undoped lattice, on r²SCAN's structures (with rVV10 in a layered host), with no spin–orbit coupling. Our own script unfolds their bands onto the host's. Between two shapes of cell, for 120 donors and acceptors in r²SCAN, the dopant's effect on the Fermi level differed by a median of 0.006 eV (2% of its depth), and for one in ten by over 0.04 eV (9%). Its effect on the mass differed by under 4% of the mass for nine in ten."], "members": [{"member": "Si", "r²SCAN": 5.0, "TASK": 7.0, "LAK": 6.0}, {"member": "Sn", "note": "In TASK its carriers are neither clearly free nor clearly bound. In TASK a band edge isn't well defined.", "r²SCAN": 3.0, "LAK": 5.0}], "agreement": {"margin": 8.0, "all methods": {"on_each_member's_sign": {"agree": 0, "disagree": 0, "too_close_to_tell": 2}, "on_each_pair's_order": {"agree": 0, "disagree": 0, "too_close_to_tell": 1}}, "LAK against r²SCAN": {"on_each_member's_sign": {"agree": 0, "disagree": 0, "too_close_to_tell": 2}, "on_each_pair's_order": {"agree": 0, "disagree": 0, "too_close_to_tell": 1}, "mean_difference": 1.5, "mean_absolute_difference_as_percent_of_the_mean_size": null, "mean_absolute_difference_in_changes_between_members_as_percent_of_their_mean_size": null}}}]}